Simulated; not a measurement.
{"formula": "Mg0.9Zn0.1SiAs2", "space_group": "I-42d", "property": "random alloy", "of": {"alloy": "Mg1-xZnxSiAs2", "x": 0.1}, "method": {"name": "r²SCAN on a special quasirandom cell of 120 atoms, at 0 K and without the entropy of mixing; the gap is HSE06's without spin–orbit coupling, self-consistent on one k-point, plus what a dense mesh adds in the end members, and with degenerate band edges averaged", "program": "The DFT code, and icet 4.0 for the arrangement", "known_error": "In our tests on 14 alloys of tetrahedral semiconductors, the gap (with spin–orbit coupling, where that was calculated) was on average 0.2 eV narrower than the measured one (mostly at low temperature); and six alloys' interaction parameters lay on average 0.03 eV from those fitted to phase diagrams, usually above."}, "notes": ["A point with no name holds a band edge of an end member, and in the alloy may lie on a valley's slope.", "The gap with spin–orbit coupling is HSE06's, less the 0.04 eV that the coupling takes from the end members' gaps in r²SCAN, in proportion.", "In our tests two codes' mixing energies differed by up to 1.3 meV per atom, which here would be 0.06 eV in the interaction parameter.", "The cell holds only 3 Zn atoms, so it is a rough stand-in for a random alloy, above all for the bowing.", "The distances are means over each shared site's 4 nearest atoms.", "The formation energy is relative to hcp Mg, hcp Zn, diamond Si and black As (not its usual form).", "Coordinates of k are in the reciprocal axes of the conventional cell."], "structure": {"cell": {"a": 5.877, "c": 10.748}, "sites": [[{"Mg": 0.9, "Zn": 0.1}, "4a", 0, 0, 0], ["Si", "4b", 0, 0, 0.5], ["As", "8d", 0.2842, 0.25, 0.125]], "relaxed_in": "r²SCAN", "starting_structure": "one between the relaxed MgSiAs2 and ZnSiAs2, both begun in the structure of MgSiAs2, which is a calculated one from the Materials Project"}, "values": {"band_gap_eV": 1.82, "band_gap_with_spin_orbit_eV": 1.78, "gap_type": "direct", "valence_top_at": "Γ", "conduction_bottom_at": "Γ", "gaps_to_the_conduction_edge_at_other_points_eV": {"near k = (0.07, 0, 1)": 2.17}, "bowing_at_this_x_eV": -0.09, "end_members_gaps_in_this_structure_eV": {"MgSiAs2": 1.81, "ZnSiAs2": 1.77}, "mixing_energy_meV_per_atom": 3.5, "interaction_parameter_eV_per_shared_site": 0.155, "formation_energy_eV_per_atom": -0.404, "density_g_per_cm3": 3.69, "volume_Å3_per_atom": 23.21, "volume_above_vegards_law_percent": 0.0, "mean_nearest_neighbour_distances_Å": {"Mg–As": 2.61, "Zn–As": 2.5}}, "ground_state": {"method": "r²SCAN", "program": "dft", "energy_above_hull_meV_per_atom": 3}, "notes_on_the_results": {"notes": ["The structure is the supercell's average, in MgSiAs2's symmetry, and the atoms lie up to 0.15 Å from its sites. A learned potential took the relaxation's first steps, and DFT finished it."]}, "run_times": {"this_property": ["r²SCAN single point, 2 runs (8 atoms): 6 s (200 k-points) and 8 s (75 k-points, spin-polarised) on 4 vCPUs (AMD EPYC 9R45).", "r²SCAN relaxation (8 atoms, 75 k-points, 5 steps): 16 s on 4 vCPUs (Intel Xeon Platinum 8488C).", "r²SCAN single point with band energies, 2 runs (8 atoms, 75 k-points): 8 s (bands at 11 k-points) and 12 s (bands at 38 k-points) on 4 vCPUs (Intel Xeon 6975P-C).", "The learned potential PET-MAD, first guess at the structure, which DFT may not use (8 atoms): 13 s on 4 vCPUs (Intel Xeon).", "r²SCAN single point, 4 runs (8 atoms): from 6 s (245 k-points) to 11 s (120 k-points) on 4 vCPUs (AMD EPYC), summing to 34 s.", "r²SCAN relaxation (8 atoms, 75 k-points, 5 steps): 7 s on 4 vCPUs (AMD EPYC).", "r²SCAN relaxation (120 atoms, 2×2×2 k-mesh, 4 steps): 3.8 min on 16 vCPUs (Intel Xeon).", "r²SCAN single point with band energies, 4 runs (8 atoms): from 4 s (15 k-points, bands at 4 k-points) to 7 s (75 k-points, bands at 38 k-points) on 4 vCPUs (AMD EPYC), summing to 20 s.", "r²SCAN single point with band energies (120 atoms, 1 k-point, bands at 5 k-points): 48 s on 16 vCPUs (AMD EPYC).", "The learned potential PET-MAD, relaxations of the shaken end members, with the choice of their supercell (120 atoms): 59 s on 4 vCPUs (AMD EPYC).", "HSE06 single point with band energies, 4 runs (8 atoms, bands at 4 k-points): from 11 s (75 k-points) to 28 s (5×5×5 k-mesh) on 16 vCPUs, summing to 76 s.", "icet and the learned potential PET-MAD, search for a special quasirandom structure, and its relaxation to start DFT from (120 atoms): 58 s on 4 vCPUs (Intel Xeon).", "r²SCAN+SOC single point with band energies, 2 runs (8 atoms, 15 k-points, bands at 4 k-points): 11 s each on 4 vCPUs (AMD EPYC).", "HSE06 single point with unfolded bands (120 atoms, 1 k-point, bands at 2 k-points): 26 min on 32 vCPUs (AMD EPYC).", "Together these used 16 vCPU-hours.", "Its runs, timed or not, include those on its pure end members."]}}